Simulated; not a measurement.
{"formula": "CaTa2O6", "space_group": "P-31m", "property": "phonon spectrum", "method": {"name": "harmonic phonons by finite displacements in r²SCAN", "program": "Our DFT code for the forces and phonopy 4.13 for the interpolation, with our own scripts for the force constants and sums", "known_error": "In our tests of r²SCAN, 11 of 136 crystals with a measured structure had an imaginary mode, and in 7 crystals whose lowest mode was at 20i to 73i cm⁻¹, VASP's lay within 9 cm⁻¹ of it."}, "notes": ["The force constants are from frozen waves at 8 distinct wavevectors, on a superlattice that is at least 14 Å across.", "The LO–TO splitting is from Born charges and ε∞ found by perturbation theory in our DFT code with r²SCAN.", "The zone's boundary is listed only where a wave doubles the cell.", "The dispersion's lines are in the reciprocal axes of the conventional cell, and run from Γ up to the wave that doubles the primitive cell. A point with * is interpolated, which is least sure for the lowest branches, and can make a real mode imaginary. At ζ = 0 the longitudinal modes have their shift for that direction.", "A negative frequency is an imaginary one.", "The values leave out spin–orbit coupling.", "The remaining notes are on the crystal's structure and ground state.", "In a wide-gap oxide of Ti, V, Nb, Ta, Mo or W, the gap in r²SCAN is typically 0 to 15% below the measured edge of absorption, by our tests."], "caution": "Some of these results are doubtful; see the notes after them.", "values": {"has_imaginary_modes": true, "most_imaginary_frequency_cm-1": -30, "most_imaginary_at": "Γ", "highest_frequency_cm-1": 761, "optical_frequencies_at_gamma_cm-1": [-30, 186, 186, 186, 215, 215, 260, 260, 260, 262, 262, 320, 424, 424, 468, 527, 529, 529, 536, 536, 641, 641, 720, 761], "frequencies_at_zone_boundary_cm-1": {"A": [3, 60, 60, 87, 163, 163, 189, 189, 260, 260, 263, 269, 269, 273, 294, 443, 443, 477, 532, 532, 538, 538, 633, 633, 673, 722, 757], "L": [49, 56, 87, 156, 160, 161, 172, 179, 211, 236, 247, 254, 256, 308, 381, 424, 491, 494, 507, 528, 561, 584, 600, 619, 673, 738, 752], "M": [50, 69, 90, 120, 155, 183, 190, 197, 201, 209, 247, 278, 282, 300, 365, 418, 480, 489, 513, 531, 552, 570, 638, 642, 673, 748, 758]}, "dispersion_cm-1": {"(ζ, 0, 0)": {"ζ = 0": [-30, 0, 0, 0, 186, 186, 191, 215, 215, 260, 260, 262, 262, 320, 354, 424, 468, 527, 529, 529, 536, 536, 641, 641, 720, 726, 761], "ζ = 1/4*": [33, 39, 59, 110, 166, 168, 188, 201, 217, 239, 262, 276, 279, 298, 361, 419, 474, 519, 522, 525, 545, 550, 641, 642, 686, 740, 761], "ζ = 1/2": [50, 69, 90, 120, 155, 183, 190, 197, 201, 209, 247, 278, 282, 300, 365, 418, 480, 489, 513, 531, 552, 570, 638, 642, 673, 748, 758]}, "(ζ, ζ, 0)": {"ζ = 0": [-30, 0, 0, 0, 186, 186, 191, 215, 215, 260, 260, 262, 262, 320, 354, 424, 468, 527, 529, 529, 536, 536, 641, 641, 720, 726, 761], "ζ = 1/3*": [52, 80, 80, 129, 129, 191, 200, 200, 203, 257, 257, 274, 282, 282, 364, 374, 473, 473, 539, 539, 542, 578, 639, 639, 667, 755, 755], "ζ = 1/2": [50, 69, 90, 120, 155, 183, 190, 197, 201, 209, 247, 278, 282, 300, 365, 418, 480, 489, 513, 531, 552, 570, 638, 642, 673, 748, 758]}, "(0, 0, ζ)": {"ζ = 0": [-30, 0, 0, 0, 186, 186, 215, 215, 229, 260, 260, 262, 262, 274, 320, 424, 424, 468, 529, 529, 536, 536, 641, 641, 679, 720, 761], "ζ = 1/4*": [-9, 31, 31, 60, 180, 180, 204, 204, 243, 254, 254, 271, 280, 280, 311, 441, 441, 474, 523, 523, 537, 537, 637, 637, 679, 718, 760], "ζ = 1/2": [3, 60, 60, 87, 163, 163, 189, 189, 260, 260, 263, 269, 269, 273, 294, 443, 443, 477, 532, 532, 538, 538, 633, 633, 673, 722, 757]}}, "density_of_states": {"bin_width_cm-1": 40, "percent_of_modes": [1, 9, 2, 4, 12, 7, 11, 5, 0, 4, 3, 3, 6, 11, 3, 6, 4, 1, 7, 0], "percent_imaginary": 0.1}, "mean_frequency_cm-1": null, "zero_point_energy_meV_per_atom": null, "vibrational_entropy_J_per_K_mol_atoms": null, "isochoric_heat_capacity_J_per_K_mol_atoms": null}, "structure": {"cell": {"a": 5.277, "c": 4.96}, "sites": [["Ca", "1a", 0, 0, 0], ["Ta", "2d", "1/3", "2/3", 0.5], ["O", "6k", 0.37, 0, 0.283]], "relaxed_in": "r²SCAN", "starting_structure": "a calculated one from the Alexandria database"}, "ground_state": {"method": "r²SCAN", "program": "our DFT code", "energy_above_hull_meV_per_atom": 46, "magnetic_order": "none"}, "notes_on_the_results": {"notes": ["There are imaginary modes at 1 of the 8 wavevectors that were calculated. The lowest calculated mode is 30i cm⁻¹ at Γ. It has 100% of its kinetic energy on Ta, and moves the atoms mostly along c. Ta moves furthest. So the crystal would distort at 0 K, unless zero-point motion prevents it. Heat can make such a structure stable, which harmonic phonons can't show.", "The optical frequencies at Γ are without the shift of the longitudinal modes, which takes none above the highest.", "The sums over the modes don't count as values, since they need every mode to be real. With every imaginary mode taken as a real one of the same size, the sums over the zone give a mean frequency of 367 cm⁻¹, a zero-point energy of 68.2 meV per atom, and at 298 K an entropy of 20.4 and a heat capacity of 18.7 J/(K·mol of atoms).", "The remaining notes are on the crystal's structure and ground state.", "The crystal lies 46 meV per atom above another structure of this formula, a measured one (COD 9012587) in space group Pnma."]}, "run_times": {"this_property": ["Our DFT code, r²SCAN single point, 29 runs: from 5 s (9 atoms, 96 k-points) to 20 s (18 atoms, 48 k-points) on 4 vCPUs (AMD EPYC), summing to 7.0 min.", "Our DFT code, r²SCAN single point, 25 runs: from 10 s (27 atoms, 32 k-points) to 31 s (54 atoms, 16 k-points) on 16 vCPUs (AMD EPYC), summing to 7.5 min.", "Our DFT code, r²SCAN DFPT permittivity and Born charges with their ground state (9 atoms, 96 k-points, further k-points of its own for the field's response): 15 s on 4 vCPUs (AMD EPYC).", "phonopy, phonon spectrum and thermal properties from given force constants (9 atoms): 3 s on 4 vCPUs (Intel Xeon).", "phonopy, phonon density of states from given force constants (9 atoms): 2 s on 4 vCPUs (Intel Xeon).", "phonopy, phonon dispersion from given force constants (9 atoms): 1 s on 4 vCPUs (Intel Xeon).", "Together these used 2.5 vCPU-hours."]}}